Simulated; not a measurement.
{"formula": "Al2O3", "space_group": "Pbcn", "property": "point defect", "of": {"defect": "S on O's site", "site": ["O", "8d", 0.1541, 0.393, 0.3981]}, "method": {"name": "r²SCAN supercell at one k-point, searched from several starting structures in PBEsol, relaxed in VASP, given its energies by single points in our DFT code, corrected for its size, and set against HSE06's band edges", "program": "VASP 6.6.1 for the supercells' structures, with our DFT code for their energies, our DFT code for the band edges and the permittivity, and pydefect 0.10.1 for the correction", "known_error": "This sort of defect wasn't checked systematically, but donors' levels deeper than 0.1 eV were 0.4 eV from measured ones on average, and anion vacancies' 0.6 eV; formation energies were 0.5 eV off for Schottky and Frenkel pairs, nearly all in halides, and a like calculation of neutral oxygen vacancies was 0.8 eV off. All those tests but the oxygen vacancies' had VASP's energies for the supercells, and not our DFT code's. The cells weren't relaxed again in our DFT code, which would usually change the energies only slightly. A capture's relaxation and emission peak are more sensitive to that."}, "notes": ["The remaining notes are on the crystal's structure and ground state.", "The gap in r²SCAN is typically 20 to 30% too narrow, by our tests."], "values": {"host_band_gap_eV": 7.49, "stable_charges": [4, 2, 1, 0], "further_charges_may_be_stable": true, "transition_levels": [{"charges": "+4/+2", "above_valence_band_eV": 1.13, "below_conduction_band_eV": 6.36}, {"charges": "+2/+1", "above_valence_band_eV": 1.91, "below_conduction_band_eV": 5.58}, {"charges": "+1/0", "above_valence_band_eV": 2.04, "below_conduction_band_eV": 5.45}], "formation_energy_with_fermi_level_at_valence_band_top_eV": {"+4": null, "+3": -1.01, "+2": null, "+1": 1.37, "0": 3.41}, "formation_energy_with_fermi_level_in_mid_gap_eV": 3.41, "growth_for_these_energies": {"favours_the_defect": "most", "chemical_potentials_from_elements_at_0_K_eV": {"S": 0.0, "O": -3.27}, "in_equilibrium_with": ["solid Al₂S₃ from the Materials Project"]}, "unpaired_electrons": {"+4": null, "+2": null, "+1": 1, "0": 0}, "capture_of_a_carrier": {"charge_before": 1, "captures": "electron", "zero_phonon_line_eV": 5.45, "relaxation_energy_eV": null, "mean_phonon_energy_meV": null, "huang_rhys_factor": null, "classical_barrier_to_nonradiative_capture_eV": null, "emission_peak_if_radiative_eV": null, "emission_width_at_300_K_eV": null}}, "structure": {"cell": {"a": 7.018, "b": 4.798, "c": 4.939}, "sites": [["Al", "8d", 0.1093, 0.2479, 0.031], ["O", "4c", 0, 0.9501, 0.25], ["O", "8d", 0.1541, 0.393, 0.3981]], "relaxed_in": "r²SCAN", "starting_structure": "a calculated one from the Materials Project"}, "ground_state": {"method": "r²SCAN", "program": "our DFT code", "energy_above_hull_meV_per_atom": 101, "magnetic_order": "none"}, "notes_on_the_results": {"notes": ["Charges from +4 to −2 were calculated, in a supercell of 80 atoms whose images lie 9.6 Å apart. There, at one mean-value k-point, away from Γ, VASP relaxed 24 defect structures with PBEsol, and then, with r²SCAN, the best at each charge that the defect held. A relaxation stops, often at its first step in the second functional, once it is predicted to gain under 4 meV more in the first or 8 meV in the second, and that gain is counted. One that runs out of steps may have up to 50 meV left. The size correction (after Kumagai and Oba) uses a static permittivity of 9.9 to 13.8 by axis. Of two sites it is on the one that is lowest at a charge of 0, by 0.86 eV in PBEsol. Its other charges were started only there, and on another site its levels may differ.", "Aligned by the mean electrostatic potential, HSE06's valence-band top lies 0.89 eV below r²SCAN's, and its conduction-band bottom 0.02 eV above r²SCAN's, whose gap is 6.57 eV with the supercell's settings. Unless it is said below, a deep level stays put while those edges move, so its depth changes by that edge's shift.", "The formation energies and levels are from single points in our DFT code with r²SCAN, at the same k-point, on the structures that VASP relaxed: the perfect cell's and the defect's at charges of +4, +3, +2, +1 and 0. The elements' energies are our DFT code's too, as the chemical potentials are. The structures, the spins, the orbitals that decide which states count and the relaxation that follows a capture are VASP's. So are r²SCAN's own gap and band edges above, and the energy by which the perfect crystal traps a carrier, which therefore compares only roughly with the energies here.", "The level (+4/+2) takes more than one electron at once (negative U), and there the charge +3 lies 0.66 eV higher.", "At a charge of 0, it has 4 Al at 2.11 to 2.21 Å, where O had 4 Al at 1.87 to 2.01 Å. At a charge of +1, with one unpaired electron and 49% of the atoms' spin on one S, it has 4 Al at 2.12 to 2.36 Å and 1 O at 2.39 Å, where O had 4 Al at 1.87 to 2.01 Å and 1 O at 2.55 Å. At a charge of +2, it has 1 O at 1.74 Å and 1 Al at 2.07 Å, where O had 4 Al at 1.87 to 2.01 Å (of which 3 Al are now 2.22 to 2.73 Å away), and lies 0.5 Å off the site. At a charge of +4, it has 2 O at 1.60 to 1.68 Å, where O had 4 Al at 1.87 to 2.01 Å (of which 4 Al are now 2.22 to 3.30 Å away), and lies 1.2 Å off the site, and one Al atom has moved 1.1 Å away from the defect's site.", "At a charge of +1 the defect can capture an electron from the conduction-band bottom, which frees 5.45 eV. The energy that the atoms then give to phonons is too sensitive to the small forces that were left on the initial structure, so it isn't given, and nor is what follows from it. Any error in HSE06's gap passes into these energies.", "O₂ is taken as no richer than at 1000 K and 1 bar, and all else is at 0 K. With the Fermi level near enough to the valence-band top its energy is below zero, so it would form until it had pushed the Fermi level back.", "The size correction reaches 3.4 eV, so the energy at a charge of +4 and +3 is less sure. By this method, the last hole at a charge of +4 is bound hardly more deeply, if at all, than one that traps itself in the perfect crystal, which gains 1.03 eV with its self-interaction avoided. So it may belong or pass to the host, and that charge may not be stable. The charge +1 is stable by only 0.07 eV, which is within this method's error, so it may not be stable at all. No charge more positive than +4 was calculated, though it may reach one, so a level may be missing, and the formation energy too high. An electron that might trap itself beside it wasn't sought. Only the nearest neighbours are listed, so longer bonds may be left out. HSE06 often makes so wide a gap too narrow, by a few tenths of an eV or, in the widest, by over 2 eV, so levels may lie further from one edge or both than is given, and one just inside the true gap may be missed. The edges' error also passes into the formation energies of charged states, and of those with a shallow or localised carrier.", "With two or more holes, this defect may have a lower structure than the search found, since the atoms around it can then bond or move in more ways than were tried. So the values that this is likeliest to change aren't given, and the others are for the structures that were found.", "The remaining notes are on the crystal's structure and ground state.", "The crystal lies 101 meV per atom above another structure of this formula, a measured one (COD 2300448) in space group R-3c."]}, "run_times": {"this_property": ["Our DFT code, r²SCAN single point, 7 runs: from 9 s (20 atoms, 72 k-points) to 44 s (80 atoms, 1 k-point, spin-polarised, charged cell) on 4 vCPUs (Intel Xeon), summing to 2.9 min.", "Our DFT code, HSE06 single point (20 atoms, 32 k-points): 9 s on 16 vCPUs (AMD EPYC).", "Our DFT code, r²SCAN single point with band energies (20 atoms, 96 k-points, bands at 4 k-points): 6 s on 16 vCPUs (AMD EPYC).", "Our DFT code, r²SCAN DFPT Γ-point phonons, permittivity and Born charges with their ground state (20 atoms, 72 k-points, further k-points of its own for the field's response): 20 s on 16 vCPUs (AMD EPYC).", "pydefect, finite-size charge corrections, 25 runs: 2 to 3 s each on 4 vCPUs (AMD EPYC), summing to 70 s.", "Its runs, timed or not, include those on the perfect crystal, and any on an element, but not those behind its hull of competing phases."]}}